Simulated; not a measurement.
{"material": "amorphous SiO₂/largely crystalline HfO₂ with an oxide layer of Ti, at 10.9×10¹⁴ cations/cm²", "family": "thinner and thicker dipole layers between amorphous silica and largely crystalline hafnia", "design": {"dopant": "Ti", "codopant": null, "share": 50, "cations": 12}, "added_cations_1e14_per_cm2": {"Ti": 10.88}, "method": "Learned potentials made this structure. NEP89 quenched the two films, and PET-MAD relaxed them, and then, with every mass set to 25 u, melted the middle of the stack at 5000 K, held it at 3200 K for 4.5 ps, cooled it to 1400 K in 9 ps and then to 100 K, and relaxed it. r²SCAN at 500 eV (PAW, Γ point, dipole correction) then relaxed it for up to 12 steps, towards 0.12 eV/Å. Atoms tagged 0 stayed where the potentials put them, and those tagged 2 moved as one body. The undoped stacks' and crystalline oxides' values were calculated beforehand in the DFT code, with the same PAW files. A threshold shift is the vacuum step of a blank, which is the same stack with a layer of HfO₂, less this stack's. The blank's layer has as many cations as this one. What HSE06 adds to the blank is taken from a blank with eight. No cell was tested for whether bonds still join the silica to the hafnia.", "check_against_measurements": "At this dose the method failed its check. With La, Al and Y, mean shifts from the blank were 0.37 V off, where predicting no shift gives 0.29, though the three came out in the measured order. From the stack with no layer, which wasn't the check's zero, they were 0.20 V off. The measured values were interpolated or scaled from other doses, and the other elements and quantities are unchecked at this one. Measured with Ti alone, in other stacks: about +0.25 V for 1 nm of its oxide (Maeng et al., Applied Physics Letters 96, 082905, 2010).", "limits": "There is no silicon channel, gate metal or fixed charge, and the layer was put at the interface by hand. The potentials have no explicit long-range electrostatics. PET-MAD's energies favour large dipoles more than r²SCAN's do, so it probably exaggerates differences between layers. The slab's free faces can set its gap. The melt's height is fixed by an assumed volume for each oxide, which the added thickness mostly repeats.", "note": "This is one small glass. Its step scatters from glass to glass by 0.6 to 1.2 V, depending on the layer, so only the mean of many is a prediction. A state's shares are as the DFT code divides it among the atoms, and another division would give other shares.", "zero_of_the_shifts": "The blank only adds HfO₂ to HfO₂, which should shift nothing, yet its vacuum step lies 0.41 ± 0.05 V from that of the stack with no layer, for an unknown cause. So the zero of these shifts is unsure by about that much, and those from the blank were mostly more negative than the measured ones. This layer's mean shift is negative from the blank and positive from the stack with no layer, so the calculation doesn't show which way it moves a threshold.", "threshold_shift_of_all_cells_V": {"mean": -0.198, "standard_error": 0.073, "cells": 126, "mean_from_the_stack_with_no_layer": 0.211}, "r2SCAN": {"vacuum_step_hafnia_less_silica_eV": -0.981, "slab_gap_eV": 3.11, "highest_filled_state_shares": {"O": 0.95, "Si": 0.0, "Hf": 0.05, "Ti": 0.0}, "lowest_empty_state_shares": {"O": 0.18, "Si": 0.0, "Hf": 0.01, "Ti": 0.8}, "threshold_shift_V": -0.774, "largest_force_left_eV_per_angstrom": 0.096, "dopants": {"Ti": {"effective_coordination_number": 4.38, "oxygen_bond_angstrom": 1.867, "share_of_its_oxygens_on_Si": 0.26, "share_of_its_oxygens_on_Hf": 0.45}}, "Si_O_Si_bridges": 43, "oxygens_on_one_Si": 10, "O_O_bonds": 0}, "structure_from_the_learned_potentials": {"cell_angstrom": [10.5, 10.5, 30.0], "elements": "O Si O Si O O O O O O Si O Si O O O O Si O Si O O O Si O O Si O O O O Si Si Si O O Si O Si O O O O O O O Si Si Si O Si O Si Si O Si O O O O Si O Si Si O O O O O O Si O O Hf O O Hf Hf Hf Hf O Hf O O Hf O Hf Hf Hf Hf O Hf O O O Hf O O Hf Hf O O O O O O O O O O O Hf Hf O O O O O Hf O Hf Hf O Hf Hf O O O Hf O O O O O O O Hf O O O O O O O O O Ti O O O O O O Ti O Ti O O O O O O Ti O Ti O O O Ti Ti Ti O Ti Ti O Ti O O O Ti", "tags": "011100111010010010100100011001100000111000110001110100000111101111111011211212222112122221111221122112222122121211212221211211122221121111121211111111111111111111111111111111111111", "positions_angstrom": [[3.092, 1.121, 7.543], [9.765, 8.791, 11.408], [5.463, 6.04, 9.504], [5.651, 9.127, 10.579], [2.183, 6.984, 5.751], [3.866, 6.94, 7.792], [2.027, 2.07, 9.689], [9.89, 8.265, 9.854], [2.624, 0.317, 11.583], [9.058, 6.115, 8.461], [2.639, 9.522, 10.499], [5.565, 9.463, 7.384], [1.804, 0.98, 8.508], [0.363, 9.866, 11.859], [3.583, 2.873, 5.729], [0.832, 9.074, 6.39], [8.195, 1.337, 10.271], [8.568, 6.41, 6.95], [7.467, 1.966, 15.34], [7.041, 9.083, 7.946], [3.903, 4.361, 8.026], [9.838, 7.522, 12.424], [1.005, 6.893, 8.063], [4.42, 4.039, 6.511], [9.868, 6.897, 6.061], [5.698, 7.809, 11.519], [6.939, 0.752, 14.401], [9.535, 0.22, 5.382], [8.294, 2.97, 8.011], [0.891, 3.48, 15.034], [1.8, 10.013, 9.228], [8.001, 0.454, 5.915], [0.483, 0.132, 6.117], [3.167, 1.306, 5.938], [6.786, 10.088, 5.177], [8.024, 4.979, 6.328], [1.87, 6.462, 11.063], [5.199, 5.268, 11.904], [8.422, 4.693, 11.777], [7.524, 7.674, 7.192], [7.779, 2.079, 5.736], [0.487, 0.898, 7.563], [6.826, 8.831, 9.493], [0.461, 6.0, 10.389], [7.997, 10.326, 7.444], [5.934, 3.531, 6.718], [3.774, 6.914, 6.148], [7.948, 2.852, 9.663], [2.598, 1.992, 11.221], [9.657, 1.524, 17.062], [7.532, 3.424, 6.66], [2.157, 8.065, 11.029], [3.947, 5.738, 8.899], [5.308, 9.598, 5.787], [4.627, 8.132, 5.436], [0.841, 7.464, 6.539], [4.285, 0.281, 5.37], [6.453, 3.254, 10.214], [4.163, 9.313, 10.017], [8.347, 9.507, 11.578], [7.597, 0.426, 11.486], [4.343, 5.45, 5.684], [10.307, 6.84, 9.184], [6.049, 6.312, 10.996], [7.655, 6.028, 11.218], [1.611, 6.08, 12.624], [4.056, 2.545, 11.592], [2.979, 5.702, 10.182], [6.031, 0.04, 11.244], [1.712, 0.873, 5.305], [0.1, 6.356, 13.226], [8.979, 3.831, 10.509], [3.728, 3.095, 22.817], [3.701, 6.75, 17.29], [8.141, 9.834, 19.235], [8.929, 8.342, 24.771], [1.325, 8.338, 19.401], [10.226, 3.09, 24.399], [2.314, 8.343, 23.298], [4.978, 3.091, 24.401], [6.449, 10.091, 23.009], [1.406, 1.332, 19.394], [7.798, 1.383, 20.996], [8.978, 6.59, 22.813], [6.641, 8.325, 19.396], [8.928, 1.344, 24.771], [10.226, 6.59, 24.399], [10.227, 10.09, 24.4], [7.563, 1.341, 23.296], [1.279, 4.93, 19.549], [2.567, 8.304, 21.118], [4.144, 3.054, 20.795], [2.639, 6.654, 19.175], [8.978, 10.09, 22.814], [3.68, 8.344, 24.774], [6.331, 4.805, 18.95], [2.51, 1.329, 14.014], [3.679, 4.848, 24.775], [2.313, 4.844, 23.3], [4.013, 6.618, 20.707], [5.173, 6.93, 18.779], [0.87, 4.841, 24.821], [3.679, 1.344, 24.774], [8.929, 4.842, 24.772], [1.201, 6.593, 23.01], [4.122, 2.562, 16.212], [8.979, 3.091, 22.813], [6.122, 8.34, 24.819], [5.474, 2.784, 19.179], [6.451, 3.09, 23.01], [10.35, 4.818, 20.975], [4.977, 10.09, 24.4], [9.344, 10.097, 20.773], [7.845, 8.284, 21.154], [6.122, 1.341, 24.822], [7.646, 6.444, 19.25], [1.2, 3.091, 23.012], [1.2, 10.093, 23.011], [7.564, 4.841, 23.296], [10.402, 8.401, 20.859], [2.313, 1.342, 23.3], [9.104, 6.518, 20.678], [1.706, 4.561, 17.404], [7.563, 8.342, 23.296], [4.013, 10.081, 20.718], [2.6, 4.922, 21.157], [5.135, 1.296, 21.085], [3.728, 10.092, 22.816], [4.977, 6.59, 24.399], [6.449, 6.59, 23.009], [3.729, 6.594, 22.815], [7.865, 4.787, 21.188], [9.724, 9.114, 16.502], [0.871, 8.341, 24.823], [5.312, 0.819, 14.248], [2.598, 1.333, 21.148], [9.136, 3.174, 20.606], [5.164, 4.899, 20.688], [1.232, 9.374, 14.524], [0.871, 1.34, 24.823], [2.58, 10.071, 19.251], [6.122, 4.84, 24.821], [5.132, 8.305, 20.916], [4.686, 8.173, 16.305], [7.341, 1.098, 17.811], [1.778, 1.924, 17.413], [0.301, 3.063, 13.461], [7.904, 3.378, 18.966], [0.066, 10.15, 18.866], [4.117, 5.546, 15.711], [10.362, 1.377, 20.79], [6.548, 4.251, 16.837], [0.171, 6.712, 14.784], [6.419, 8.25, 15.796], [1.47, 2.805, 12.075], [1.193, 0.21, 13.332], [7.176, 9.726, 14.89], [4.287, 4.783, 18.108], [0.107, 6.582, 19.183], [2.73, 3.068, 19.363], [7.392, 3.838, 12.656], [5.121, 3.585, 13.914], [0.358, 3.138, 16.894], [10.29, 1.377, 13.676], [6.493, 1.264, 19.544], [5.539, 10.169, 19.271], [9.743, 4.924, 12.846], [1.835, 7.886, 17.116], [8.994, 10.397, 17.61], [5.643, 3.544, 11.94], [7.907, 2.762, 16.948], [9.262, 3.952, 16.637], [0.61, 8.233, 15.787], [5.702, 4.916, 15.263], [6.572, 6.49, 15.048], [4.098, 2.083, 14.495], [7.161, 8.456, 17.368], [7.585, 1.111, 12.937], [0.154, 3.212, 19.033], [3.194, 3.425, 17.53]]}, "structure_after_r2SCAN": {"cell_angstrom": [10.5, 10.5, 30.0], "elements": "O Si O Si O O O O O O Si O Si O O O O Si O Si O O O Si O O Si O O O O Si Si Si O O Si O Si O O O O O O O Si Si Si O Si O Si Si O Si O O O O Si O Si Si O O O O O O Si O O Hf O O Hf Hf Hf Hf O Hf O O Hf O Hf Hf Hf Hf O Hf O O O Hf O O Hf Hf O O O O O O O O O O O Hf Hf O O O O O Hf O Hf Hf O Hf Hf O O O Hf O O O O O O O Hf O O O O O O O O O Ti O O O O O O Ti O Ti O O O O O O Ti O Ti O O O Ti Ti Ti O Ti Ti O Ti O O O Ti", "tags": "011100111010010010100100011001100000111000110001110100000111101111111011211212222112122221111221122112222122121211212221211211122221121111121211111111111111111111111111111111111111", "positions_angstrom": [[3.092, 1.121, 7.543], [9.764, 8.729, 11.406], [5.466, 6.018, 9.502], [5.662, 9.07, 10.576], [2.183, 6.984, 5.751], [3.866, 6.94, 7.792], [1.998, 2.051, 9.699], [9.908, 8.224, 9.854], [2.634, 0.234, 11.545], [9.058, 6.115, 8.461], [2.65, 9.465, 10.456], [5.565, 9.463, 7.384], [1.804, 0.98, 8.508], [0.338, 9.834, 11.833], [3.583, 2.873, 5.729], [0.832, 9.074, 6.39], [8.21, 1.264, 10.236], [8.568, 6.41, 6.95], [7.322, 1.798, 15.281], [7.041, 9.083, 7.946], [3.903, 4.361, 8.026], [9.854, 7.454, 12.416], [1.005, 6.893, 8.063], [4.42, 4.039, 6.511], [9.868, 6.897, 6.061], [5.725, 7.756, 11.526], [6.913, 0.574, 14.312], [9.535, 0.22, 5.382], [8.294, 2.97, 8.011], [0.995, 3.344, 14.935], [1.834, 9.991, 9.185], [8.001, 0.454, 5.915], [0.483, 0.132, 6.117], [3.167, 1.306, 5.938], [6.786, 10.088, 5.177], [8.024, 4.979, 6.328], [1.867, 6.421, 11.047], [5.206, 5.199, 11.897], [8.408, 4.611, 11.757], [7.524, 7.674, 7.192], [7.779, 2.079, 5.736], [0.487, 0.898, 7.563], [6.831, 8.792, 9.482], [0.468, 5.94, 10.364], [7.997, 10.326, 7.444], [5.934, 3.531, 6.718], [3.774, 6.914, 6.148], [7.95, 2.785, 9.649], [2.55, 1.898, 11.231], [9.62, 1.294, 16.944], [7.532, 3.424, 6.66], [2.133, 8.024, 11.0], [3.947, 5.738, 8.899], [5.308, 9.598, 5.787], [4.627, 8.132, 5.436], [0.841, 7.464, 6.539], [4.285, 0.281, 5.37], [6.451, 3.173, 10.193], [4.175, 9.219, 10.003], [8.327, 9.407, 11.548], [7.618, 0.345, 11.448], [4.343, 5.45, 5.684], [10.316, 6.808, 9.181], [6.053, 6.255, 10.999], [7.656, 5.954, 11.2], [1.617, 6.011, 12.598], [3.988, 2.505, 11.586], [2.99, 5.674, 10.181], [6.041, -0.006, 11.217], [1.712, 0.873, 5.305], [0.097, 6.25, 13.18], [8.978, 3.753, 10.496], [3.663, 2.793, 22.659], [3.664, 6.47, 17.168], [8.056, 9.57, 19.087], [8.863, 8.039, 24.613], [1.279, 8.053, 19.25], [10.16, 2.788, 24.241], [2.249, 8.041, 23.14], [4.912, 2.789, 24.243], [6.384, 9.789, 22.851], [1.358, 1.042, 19.23], [7.74, 1.094, 20.838], [8.912, 6.288, 22.656], [6.59, 8.034, 19.26], [8.863, 1.041, 24.613], [10.16, 6.288, 24.241], [10.161, 9.788, 24.242], [7.497, 1.039, 23.138], [1.242, 4.653, 19.399], [2.51, 8.013, 20.965], [4.122, 2.761, 20.648], [2.594, 6.365, 19.038], [8.912, 9.788, 22.656], [3.614, 8.042, 24.617], [6.314, 4.549, 18.863], [2.545, 1.13, 13.982], [3.614, 4.545, 24.617], [2.248, 4.542, 23.142], [3.966, 6.319, 20.572], [5.138, 6.622, 18.643], [0.804, 4.539, 24.664], [3.614, 1.042, 24.616], [8.864, 4.54, 24.614], [1.135, 6.291, 22.852], [4.194, 2.267, 16.122], [8.914, 2.789, 22.655], [6.057, 8.038, 24.661], [5.544, 2.523, 19.11], [6.385, 2.788, 22.852], [10.302, 4.525, 20.82], [4.911, 9.788, 24.242], [9.282, 9.815, 20.619], [7.798, 8.011, 21.006], [6.056, 1.038, 24.664], [7.614, 6.192, 19.126], [1.134, 2.789, 22.854], [1.135, 9.791, 22.853], [7.498, 4.539, 23.138], [10.346, 8.121, 20.699], [2.247, 1.04, 23.142], [9.073, 6.243, 20.531], [1.684, 4.302, 17.284], [7.497, 8.039, 23.138], [3.937, 9.776, 20.565], [2.552, 4.601, 20.994], [5.067, 0.972, 20.936], [3.663, 9.79, 22.658], [4.911, 6.288, 24.242], [6.384, 6.288, 22.851], [3.663, 6.292, 22.657], [7.793, 4.488, 21.016], [9.67, 8.902, 16.355], [0.806, 8.039, 24.665], [5.306, 0.595, 14.019], [2.528, 1.028, 20.988], [9.096, 2.9, 20.447], [5.114, 4.623, 20.578], [1.263, 9.158, 14.442], [0.806, 1.038, 24.665], [2.519, 9.779, 19.086], [6.056, 4.538, 24.663], [5.078, 8.009, 20.775], [4.626, 7.918, 16.195], [7.325, 0.895, 17.723], [1.742, 1.652, 17.229], [0.202, 2.923, 13.475], [7.973, 3.234, 18.757], [0.0, 9.879, 18.72], [4.104, 5.272, 15.604], [10.301, 1.105, 20.615], [6.545, 4.089, 16.741], [0.145, 6.514, 14.754], [6.351, 8.039, 15.67], [1.371, 2.6, 12.107], [1.176, 0.076, 13.345], [7.16, 9.574, 14.851], [4.24, 4.478, 18.012], [0.063, 6.291, 19.041], [2.741, 2.721, 19.189], [7.38, 3.757, 12.636], [5.138, 3.402, 13.83], [0.345, 2.892, 16.773], [10.297, 1.216, 13.81], [6.432, 0.904, 19.425], [5.446, 9.854, 19.095], [9.732, 4.841, 12.801], [1.799, 7.65, 17.035], [8.946, 10.177, 17.473], [5.616, 3.462, 11.904], [7.877, 2.587, 16.85], [9.26, 3.682, 16.333], [0.596, 8.043, 15.704], [5.723, 4.724, 15.157], [6.536, 6.313, 14.887], [4.136, 1.873, 14.388], [7.104, 8.138, 17.232], [7.658, 0.997, 12.911], [0.139, 2.937, 18.86], [3.179, 3.142, 17.371]]}, "run_times": ["melt and quench of 2 cells with the learned potential PET-MAD, 64 runs (180 atoms): 2,387 to 5,662 s each on 4 vCPUs (AMD EPYC, Intel Xeon).", "r²SCAN relaxation, 128 runs (180 atoms): 97 to 650 s each on 16 vCPUs (AMD EPYC, Intel Xeon).", "HSE06 single point, 4 runs (180 atoms): 464 to 600 s each on 16 vCPUs (AMD EPYC)."]}